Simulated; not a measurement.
{"formula": "La6Ge2Bi", "space_group": "Immm", "property": "plasma frequency and Fermi velocity", "method": {"name": "r²SCAN", "program": "The DFT code and BoltzTraP2 26.3.1", "known_error": "In our tests on 28 metals, its plasma frequencies missed the measured ones by 13% in the median and were mostly too high, most of all in the magnets Fe and FeSn, at 1.7 and 2.6 times the measured."}, "notes": ["BoltzTraP2 interpolated the bands from 1166 irreducible k-points. The sums over the Fermi surface are at 300 K, without spin–orbit coupling. The plasma frequency is Drude's, unscreened. All electrons are taken to have one mean free path λ, which isn't calculated. Correlations that make electrons heavier are left out.", "These are the figures of the magnetic order that is given, and can change much with that order."], "caution": "The crystal's structure or ground state is in some doubt; see the notes after the results.", "values": {"plasma_frequency_eV": 1.57, "rms_fermi_velocity_1e5_m_per_s": 2.04, "resistivity_times_mean_free_path_1e-16_ohm_m2": 44.0, "lowest_plasma_frequency_eV": 1.49, "highest_plasma_frequency_eV": 1.72, "resistivity_times_mean_free_path_along_best_axis_1e-16_ohm_m2": 38.0, "resistivity_times_mean_free_path_along_worst_axis_1e-16_ohm_m2": 48.4, "spin_polarisation_of_current_percent": 33}, "structure": {"cell": {"a": 9.89, "b": 10.329, "c": 11.237}, "sites": [["La", "8l", 0, 0.2924, 0.2392], ["La", "8m", 0.2088, 0, 0.1818], ["La", "8n", 0.281, 0.3057, 0], ["Ge", "4g", 0, 0.1247, 0], ["Ge", "4i", 0, 0, 0.3852], ["Bi", "2b", 0, 0.5, 0.5], ["Bi", "2d", 0.5, 0, 0.5]], "relaxed_in": "r²SCAN", "starting_structure": "a calculated one from the Alexandria database"}, "ground_state": {"method": "r²SCAN", "program": "dft", "energy_above_hull_meV_per_atom": 94, "magnetic_order": "ferromagnetic", "kind_of_order_is_decided_in_this_method": false}, "notes_on_the_results": {"notes": ["The plasma frequency is 1.72 eV along b, 1.51 along c and 1.49 along a, with a root mean square of 1.57.", "The resistivity times λ is 38.0 × 10⁻¹⁶ Ω m² along b, 47.1 along a and 48.4 along c, with a harmonic mean of 44.0.", "The mean plasma frequency is 1.28 eV for the majority spin and 0.91 eV for the minority spin, which add in squares. In these sums the two spins have 0.50 and 0.22 states per eV and atom, with root-mean-square velocities of 2.00 and 2.14 × 10⁵ m/s. With one relaxation time, the current's spin polarisation is 33%, in favour of the majority spin.", "The remaining notes are on the crystal's structure and ground state.", "The magnetic order is undecided, since the lowest states are too close to rank with confidence. DFT often gives a metal weak moments that the real one lacks, so this one's may not be real."]}, "run_times": {"this_property": ["r²SCAN single point with band energies, 10 runs (18 atoms, 192 k-points, spin-polarised): from 78 s (bands at 74 k-points) to 9.4 min (bands at 439 k-points) on 16 vCPUs, summing to 51 min.", "BoltzTraP2, band interpolation and Boltzmann transport, 5 runs (18 atoms): from 3 s (21 bands, 27 irreducible k-points) to 17 s (22 bands, 1,166 irreducible k-points) on 4 vCPUs (AMD EPYC), summing to 33 s.", "Together these used 14 vCPU-hours."]}}